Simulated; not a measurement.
{"material": "amorphous Zr oxynitride with 50% N", "nominal_atomic_percent": {"N": 30.77, "O": 30.77, "Zr": 38.46}, "how_its_cells_were_made": "The learned potential PET-MAD-S 1.6 cooled 6 melts of about 104 atoms (starting temperature 3600 to 4400 K) at 87 to 870 K/ps, with its pressure corrected to DFT's, to 45% of their starting temperature, and then to 300 K in a few ps. VASP, in r²SCAN+rVV10 without spin, then relaxed each glass's atoms and volume at 0 K. Springs kept the hot anions from pairing. So fast a quench leaves more disorder than a real glass has, and the composition may really crystallise or unmix.", "cell": "Number 1 of 6. One cell's values scatter about the glass's.", "atoms_in_the_cell": {"N": 32, "O": 32, "Zr": 40}, "structure": {"method": "A learned potential's quench, last relaxed in r²SCAN+rVV10 by our DFT code.", "cubic_cell_side_angstrom": 11.245, "positions_angstrom": {"N": [[5.83, 7.48, 8.53], [8.43, 9.37, 8.67], [6.34, 7.24, 2.01], [8.04, 7.19, 6.8], [2.83, 6.09, 9.21], [0.5, 4.84, 10.49], [0.79, 5.65, 6.89], [10.06, 10.45, 6.37], [0.13, 9.05, 10.6], [1.87, 2.78, 8.91], [2.23, 8.56, 5.75], [9.73, 0.54, 8.85], [5.66, 9.09, 5.82], [10.83, 7.16, 1.35], [3.84, 6.26, 6.06], [9.63, 4.78, 3.67], [1.63, 10.29, 1.54], [3.41, 0.44, 6.67], [2.66, 3.09, 6.29], [10.07, 7.33, 5.03], [7.44, 5.08, 9.48], [1.02, 8.27, 3.39], [0.3, 8.44, 7.43], [5.32, 3.36, 7.05], [8.91, 1.73, 2.39], [3.99, 5.63, 3.04], [5.94, 3.64, 4.29], [3.31, 0.67, 3.12], [0.95, 2.48, 2.96], [3.01, 8.98, 8.64], [0.04, 2.25, 5.73], [3.99, 8.46, 3.19]], "O": [[3.36, 0.4, 11.03], [7.4, 11.12, 6.91], [9.88, 6.52, 9.12], [2.31, 5.76, 0.97], [2.81, 3.06, 0.84], [4.89, 6.01, 11.16], [8.92, 9.89, 1.23], [1.37, 10.91, 4.89], [5.43, 0.7, 8.53], [9.75, 2.62, 10.84], [8.79, 4.74, 0.54], [10.37, 10.25, 3.38], [4.64, 2.93, 9.76], [5.88, 0.95, 4.92], [7.8, 2.17, 7.74], [6.6, 10.79, 10.66], [1.09, 11.03, 8.8], [2.57, 8.07, 0.05], [6.55, 6.59, 4.6], [3.45, 3.09, 3.83], [7.16, 2.04, 10.33], [1.42, 5.5, 3.83], [7.8, 7.58, 10.97], [4.98, 8.7, 0.13], [8.18, 4.35, 6.22], [10.4, 3.27, 8.34], [0.63, 0.81, 0.04], [6.54, 4.19, 1.46], [8.69, 1.7, 5.03], [7.93, 9.5, 4.35], [5.84, 1.64, 1.42], [6.52, 10.18, 2.36]], "Zr": [[2.38, 4.28, 2.46], [11.22, 1.73, 9.69], [10.45, 6.83, 7.15], [2.53, 9.98, 3.33], [5.04, 1.79, 3.26], [5.36, 11.01, 6.51], [0.85, 3.64, 7.19], [9.73, 1.2, 6.72], [10.49, 9.79, 8.81], [8.44, 5.87, 5.06], [10.19, 2.78, 3.77], [5.73, 7.23, 6.56], [7.66, 0.22, 8.96], [0.1, 9.13, 5.09], [6.96, 5.78, 0.18], [6.08, 8.63, 3.62], [4.21, 7.64, 9.72], [5.2, 1.12, 10.81], [0.78, 6.88, 11.01], [10.97, 6.44, 3.28], [2.14, 10.13, 7.2], [8.29, 9.36, 6.35], [1.95, 1.23, 1.47], [2.76, 7.12, 4.34], [4.17, 4.23, 5.53], [5.95, 5.3, 3.03], [6.92, 9.16, 0.6], [8.56, 10.93, 2.92], [6.53, 3.4, 8.82], [2.26, 7.01, 7.43], [9.78, 4.55, 9.99], [7.85, 7.33, 8.88], [7.05, 2.74, 5.78], [4.01, 7.2, 1.39], [1.98, 10.02, 10.6], [1.95, 1.68, 4.78], [10.99, 9.24, 1.58], [8.1, 2.77, 0.87], [2.49, 4.32, 10.3], [3.66, 2.14, 7.92]]}}, "density": {"method": "The volume that VASP's r²SCAN+rVV10 gave after the learned potential's quench.", "known_error": "It was 4% from the measured density (root mean square) in 45 oxide glasses and dense films.", "g_per_cm3": 5.38}, "thermal_conductivity": {"method": "Calculated by the harmonic theory of Allen and Feldman, in r²SCAN+rVV10 without spin, by our plane-wave PAW DFT code. That relaxed the cell's atoms again at its volume, to 0.003 eV/Å, and found its force constants by perturbation theory, at 500 eV and Γ. They were interpolated to 4×4×4 wavevectors, with the long-ranged forces of the Born charges. A mode's diffusivity sums its couplings to the others by the heat flux, and we gave that sum's delta function a Gaussian's standard deviation of 1.1 meV, which is four spacings of the lower half of the modes. The modes have Bose–Einstein statistics, and the structure is frozen at every temperature. Anharmonicity, the long free paths of sound waves, any electrons' heat and a film's interfaces are left out.", "known_error": "It usually reads low, and it failed its check on films. For about 55 bulk oxide glasses at room temperature, it gave a median 0.8 of the measured value, and 0.65 to 1.1 for eight in ten. About a quarter of those were measured as diffusivities, which we multiplied by our own heat capacities. For 19 oxide and nitride films the median was 0.8 too, but that range was 0.5 to 1.6, and it predicted the changes between one laboratory's films no better than assuming none. In–Zn and In–Ga–Zn oxides read 0.45 to 0.75, and no oxide of Hf or Zr could be checked. Other temperatures are nearly unchecked, and the cold values can be much lower still, as Si₃N₄'s was at 100 K.", "at_300_k_w_per_m_k": 0.941, "along_x_y_and_z_at_300_k_w_per_m_k": [0.94, 0.928, 0.955], "by_temperature_w_per_m_k": {"100 K": 0.461, "150 K": 0.647, "200 K": 0.781, "250 K": 0.875, "300 K": 0.941, "400 K": 1.02, "500 K": 1.07, "600 K": 1.1}}, "dielectric_response": {"method": "Perturbation theory in r²SCAN+rVV10 by our DFT code, on a shifted 2×2×2 mesh, with the ions' part from the harmonic modes at Γ. One soft mode can dominate that part in a cell.", "known_error": "These weren't themselves checked against measurements. In 356 oxide cells both constants were a median 2% above those of a method in VASP, whose static constant erred by about 25% against measured oxides. That one was 1.6 to 1.8 times too high for five of nine films with much La or Zr, and only 0.4 to 0.6 of the four highest measured constants, those of Nb₂O₅, SrTa₂O₆, LaLuO₃ and a bismuth borate.", "electronic_dielectric_constant": 6.31, "static_dielectric_constant": 25.4, "mean_born_charges_e": {"N": -3.44, "O": -2.79, "Zr": 4.98}}, "notes_on_the_results": {"remarks": ["5 of the 6 melts showed Bragg peaks at first, and ended amorphous only when cooled again, faster."]}, "run_times": ["r²SCAN+rVV10 relaxation, perturbation theory with a field and Allen–Feldman sums in our DFT code (104 atoms): 608 s on 16 vCPUs (AMD EPYC)."]}